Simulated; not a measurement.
{"formula": "CrRh2Ir", "space_group": "Ama2", "property": "altermagnetism and spin splitting", "method": {"name": "r²SCAN", "program": "dft", "known_error": "Its classing of a given order agreed with a second analysis for all 137 antiferromagnets in our tests, so it is as sure as the calculated order and structure."}, "notes": ["In the calculated order, spins are opposed in half of the Cr–Cr pairs at 3.79 Å and in all at 4.30 Å. The real crystal's pattern can be another.", "The values leave out spin–orbit coupling.", "The remaining notes are on the crystal's structure and ground state.", "r²SCAN puts the magnetic metals Cr, Fe and Co too low in energy beside many of their compounds, so one that has been made can seem unstable, most of all where that element is among its competing phases.", "r²SCAN can give a metal moments that are too large, or that the real one lacks, and can choose the wrong order."], "caution": "The crystal's structure or ground state is in some doubt; see the notes after the results.", "values": {"is_altermagnet": false, "largest_spin_moment_within_a_sphere_μB": 2.4, "best_other_order_less_best_altermagnet_meV_per_magnetic_atom": -32}, "structure": {"cell": {"a": 4.299, "b": 9.343, "c": 5.406}, "sites": [["Cr", "4b", 0.25, 0.1663, 0], ["Rh", "4b", 0.25, 0.1684, 0.5002], ["Rh", "4b", 0.25, 0.4159, 0.2516], ["Ir", "4b", 0.25, 0.4157, 0.7475]], "relaxed_in": "r²SCAN", "starting_structure": "a calculated one from the Open Quantum Materials Database"}, "ground_state": {"method": "r²SCAN", "program": "dft", "energy_above_hull_meV_per_atom": 25, "magnetic_order": "antiferromagnetic"}, "notes_on_the_results": {"notes": ["It isn't an altermagnet, since a translation takes one spin's atoms to the other's, which makes the two spins' bands the same at every k-point. Of the orders that were searched, the best altermagnet lies 32 meV per Cr higher. That compares the best order of each sort on the structure and k-points of the search's rougher runs, and so leaves out what each gains by relaxing.", "The remaining notes are on the crystal's structure and ground state.", "In its magnetic order, a distortion shifts atoms by up to 0.02 Å, which is averaged out in the structure that is given."]}}